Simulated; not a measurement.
{"formula": "MnCrNbTe4", "space_group": "Cm", "property": "electronic permittivity and Born charges", "method": {"name": "HSE06 perturbation theory, with the ions held, on the structure from r²SCAN, in its magnetic order", "program": "dft", "known_error": "In our tests of HSE06 on 15 magnetic insulators, beside four in which it gave no value or didn't finish, the electronic permittivity was typically 6% from the measured one, and no crystal's mean error was much over 10%, except in two compounds of Eu, whose values were 20 and 51% too high, but no tested crystal had a moment on a 4d or 5d metal."}, "notes": ["HSE06, or a U, can also open a gap in a crystal that is really a metal, and an insulator's response then doesn't apply to it.", "The structure's stability wasn't tested in HSE06.", "The remaining notes are on the crystal's structure and ground state.", "r²SCAN can give a metal moments that are too large, or that the real one lacks, and can choose the wrong order."], "caution": "Some of these results are doubtful; see the notes after them.", "values": {"electronic_permittivity": null, "refractive_index": null, "principal_refractive_indices": null, "birefringence": null, "reflectance_below_the_gap": null, "electronic_polarisability_Å3_per_formula_unit": null, "electronic_permittivity_tensor": null, "born_charges_e": null}, "structure": {"cell": {"a": 14.67, "b": 3.956, "c": 6.97, "beta": 118.26}, "sites": [["Mn", "2a", 0, 0, 0], ["Cr", "2a", 0.2628, 0, 0.3004], ["Nb", "2a", 0.7599, 0, 0.7363], ["Te", "2a", 0.1245, 0, 0.4608], ["Te", "2a", 0.3715, 0, 0.0582], ["Te", "2a", 0.6452, 0, -0.0043], ["Te", "2a", 0.8932, 0, 0.55]], "relaxed_in": "r²SCAN", "starting_structure": "a calculated one from the Open Quantum Materials Database"}, "ground_state": {"method": "r²SCAN", "program": "dft", "energy_above_hull_meV_per_atom": 92, "magnetic_order": "antiferromagnetic"}, "notes_on_the_results": {"notes": ["The numbers that follow are only as calculated, and are too unsure to count as results. The response to a field didn't converge with the k-points of our usual mesh, and a run on a finer one gave no result. In HSE06 the least direct gap is under our limit of 0.3 eV, below which the response to a field may not be converged.", "Electronic permittivity ε∞, with the ions held: 53.97 along b, and from 14.32 to 20.20 in the plane of a and c, with a mean of 29.50. Well below the gap and above the vibrations, the mean gives a refractive index of 5.431, and the birefringence is 3.562.", "Born charges in e, as means over directions, with their range over an element's sites: Mn +3.19, Cr +1.03, Nb +2.01, Te −2.57 to −0.12.", "The crystal has no gap in r²SCAN, and a separate run found one of 0.11 eV in HSE06. Spin–orbit coupling, which is left out, may narrow or close this gap. In our tests on 257 tellurides, it took 0.2 eV off the gap in the median, and up to 0.6.", "Where the gap without exact exchange is narrow or closed, as it is here, HSE06's electronic permittivity can be far off.", "The remaining notes are on the crystal's structure and ground state.", "The ground state's bands, in r²SCAN, touch or overlap only slightly, and that functional can close a real gap."]}, "run_times": {"this_property": ["HSE06 single point (14 atoms, 36 k-points, spin-polarised): 96 s on 16 vCPUs (AMD EPYC).", "HSE06 DFPT permittivity and Born charges with their ground state (14 atoms, 36 k-points, spin-polarised): 3.0 h on 32 vCPUs (Intel Xeon).", "PBEsol+U single point, 14 runs (14 atoms, spin-polarised): from 14 s (24 k-points, light settings) to 3.0 min (36 k-points) on 4 vCPUs (Intel Xeon), summing to 13 min.", "PBEsol+U single point (14 atoms, 300 k-points, spin-polarised): 1.9 min on 16 vCPUs (Intel Xeon).", "PBEsol+U search for the lowest filling of the orbitals, 2 runs (14 atoms, 12 k-points, spin-polarised, light settings): 42 s to 8.5 min each on 4 vCPUs (Intel Xeon).", "PBEsol+U single point with band energies (14 atoms, 300 k-points, bands at 232 k-points, spin-polarised): 2.1 min on 16 vCPUs (Intel Xeon).", "HSE06 DFPT permittivity and Born charges with their ground state, unfinished (14 atoms, 108 k-points, spin-polarised): 10 h on 32 vCPUs (Intel Xeon).", "Together these used 419 vCPU-hours."]}}